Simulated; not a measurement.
{"material": "amorphous Si₃₉Y₃₆Al₂₅ oxynitride with 20% N", "nominal_atomic_percent": {"Al": 9.84, "N": 12.13, "O": 48.52, "Si": 15.35, "Y": 14.17}, "how_its_cells_were_made": "The learned potential PET-MAD-S 1.6 cooled 6 melts of about 100 atoms (starting temperature 3900 to 4400 K) at 85 to 96 K/ps, with its pressure corrected to DFT's, to 45% of their starting temperature, and then to 300 K in a few ps. VASP, in r²SCAN+rVV10 without spin, then relaxed each glass's atoms and volume at 0 K. Springs kept the hot anions from pairing. So fast a quench leaves more disorder than a real glass has, and the composition may really crystallise or unmix.", "cell": "Number 3 of 6. One cell's values scatter about the glass's.", "atoms_in_the_cell": {"Al": 10, "N": 12, "O": 48, "Si": 15, "Y": 14}, "structure": {"method": "A learned potential's quench, last relaxed in r²SCAN+rVV10 by our DFT code.", "cubic_cell_side_angstrom": 10.792, "positions_angstrom": {"Al": [[0.93, 9.57, 8.39], [8.87, 6.3, 4.15], [2.13, 6.37, 7.58], [9.71, 6.21, 1.15], [0.15, 7.82, 5.61], [7.55, 3.42, 4.24], [10.55, 4.0, 5.07], [0.07, 7.37, 9.42], [9.37, 4.59, 8.11], [6.29, 9.44, 6.79]], "N": [[7.15, 2.39, 5.7], [3.21, 4.64, 4.26], [5.16, 1.52, 2.79], [5.3, 9.64, 2.39], [6.51, 7.01, 9.21], [9.28, 0.29, 4.99], [6.12, 0.15, 5.01], [4.26, 2.7, 5.65], [1.81, 7.82, 8.78], [4.49, 8.78, 10.36], [9.47, 7.16, 2.65], [7.72, 4.57, 8.96]], "O": [[10.59, 2.13, 1.26], [5.16, 3.16, 8.87], [2.57, 1.21, 1.23], [4.49, 9.27, 6.81], [1.71, 7.17, 6.12], [10.61, 9.16, 6.73], [3.84, 5.21, 9.89], [4.64, 7.23, 1.5], [4.54, 7.39, 4.54], [0.36, 6.89, 0.32], [1.49, 3.94, 0.06], [9.47, 6.38, 8.81], [4.93, 0.97, 10.02], [6.98, 6.64, 3.95], [8.03, 9.94, 7.05], [10.22, 3.89, 6.76], [6.59, 7.75, 6.34], [6.31, 4.08, 3.16], [1.46, 3.81, 2.55], [2.7, 9.18, 1.37], [6.57, 2.74, 0.87], [3.48, 0.02, 4.19], [0.55, 5.41, 4.35], [10.08, 0.54, 7.73], [0.89, 2.58, 4.9], [4.25, 3.76, 1.71], [8.62, 0.75, 0.41], [5.54, 5.28, 5.72], [1.84, 10.48, 9.91], [10.25, 3.47, 9.28], [2.01, 2.74, 8.66], [1.11, 5.31, 8.59], [7.98, 10.06, 2.52], [2.01, 10.55, 7.27], [9.48, 6.93, 5.6], [8.94, 4.47, 4.31], [6.24, 9.65, 8.62], [0.93, 8.78, 4.32], [7.41, 1.58, 9.12], [2.24, 6.34, 2.41], [3.42, 5.18, 7.04], [9.94, 4.5, 1.2], [8.19, 6.44, 0.34], [5.39, 1.01, 7.45], [0.5, 10.19, 1.51], [8.01, 1.89, 3.37], [10.28, 9.04, 9.38], [7.16, 9.13, 0.07]], "Si": [[6.07, 8.5, 9.77], [1.84, 5.16, 3.46], [7.92, 6.16, 9.54], [7.75, 0.99, 4.8], [5.85, 1.71, 8.87], [1.03, 3.86, 9.26], [5.6, 1.71, 5.94], [5.92, 6.87, 5.23], [4.35, 8.84, 1.27], [9.49, 10.35, 6.49], [4.03, 4.39, 5.71], [1.88, 10.61, 0.75], [0.45, 3.55, 1.3], [5.02, 0.04, 3.6], [5.63, 2.97, 2.15]], "Y": [[8.52, 10.36, 9.3], [3.83, 10.21, 8.65], [2.94, 2.24, 3.59], [4.7, 5.72, 2.94], [5.45, 5.21, 8.36], [0.73, 8.15, 2.36], [2.96, 8.95, 5.38], [8.54, 2.88, 10.64], [9.68, 0.53, 2.51], [2.82, 6.83, 10.69], [7.43, 8.13, 2.09], [0.95, 1.73, 6.93], [3.63, 2.95, 10.49], [6.57, 0.4, 1.1]]}}, "density": {"method": "The volume that VASP's r²SCAN+rVV10 gave after the learned potential's quench.", "known_error": "It was 4% from the measured density (root mean square) in 45 oxide glasses and dense films.", "g_per_cm3": 3.79}, "thermal_conductivity": {"method": "Calculated by the harmonic theory of Allen and Feldman, in r²SCAN+rVV10 without spin, by our plane-wave PAW DFT code. That relaxed the cell's atoms again at its volume, to 0.003 eV/Å, and found its force constants by perturbation theory, at 500 eV and Γ. They were interpolated to 4×4×4 wavevectors, with the long-ranged forces of the Born charges. A mode's diffusivity sums its couplings to the others by the heat flux, and we gave that sum's delta function a Gaussian's standard deviation of 1.4 meV, which is four spacings of the lower half of the modes. The modes have Bose–Einstein statistics, and the structure is frozen at every temperature. Anharmonicity, the long free paths of sound waves, any electrons' heat and a film's interfaces are left out.", "known_error": "It usually reads low, and it failed its check on films. For about 55 bulk oxide glasses at room temperature, it gave a median 0.8 of the measured value, and 0.65 to 1.1 for eight in ten. About a quarter of those were measured as diffusivities, which we multiplied by our own heat capacities. For 19 oxide and nitride films the median was 0.8 too, but that range was 0.5 to 1.6, and it predicted the changes between one laboratory's films no better than assuming none. In–Zn and In–Ga–Zn oxides read 0.45 to 0.75, and no oxide of Hf or Zr could be checked. Other temperatures are nearly unchecked, and the cold values can be much lower still, as Si₃N₄'s was at 100 K.", "at_300_k_w_per_m_k": 0.866, "along_x_y_and_z_at_300_k_w_per_m_k": [0.882, 0.843, 0.872], "by_temperature_w_per_m_k": {"100 K": 0.418, "150 K": 0.591, "200 K": 0.714, "250 K": 0.802, "300 K": 0.866, "400 K": 0.948, "500 K": 0.996, "600 K": 1.03}}, "dielectric_response": {"method": "Perturbation theory in r²SCAN+rVV10 by our DFT code, on a shifted 2×2×2 mesh, with the ions' part from the harmonic modes at Γ. One soft mode can dominate that part in a cell.", "known_error": "These weren't themselves checked against measurements. In 356 oxide cells both constants were a median 2% above those of a method in VASP, whose static constant erred by about 25% against measured oxides. That one was 1.6 to 1.8 times too high for five of nine films with much La or Zr, and only 0.4 to 0.6 of the four highest measured constants, those of Nb₂O₅, SrTa₂O₆, LaLuO₃ and a bismuth borate.", "electronic_dielectric_constant": 3.37, "static_dielectric_constant": 11.0, "mean_born_charges_e": {"Al": 2.76, "N": -2.31, "O": -2.03, "Si": 3.09, "Y": 3.67}}, "run_times": ["r²SCAN+rVV10 relaxation, perturbation theory with a field and Allen–Feldman sums in our DFT code (99 atoms): 439 s on 16 vCPUs (AMD EPYC)."]}